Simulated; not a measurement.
{"formula": "La5Pt2Sn", "space_group": "I4/mcm", "property": "Bader charges", "method": {"name": "r²SCAN, with Bader's analysis of the density", "program": "our DFT code", "known_error": "In our tests on over 100 crystals, our DFT code's and VASP's mean charges of an element differed by 0.01 e in the median, and by about 0.3 e at most, in perchlorates, where our DFT code's match a calculation with all the electrons."}, "notes": ["Sites are numbered by element in the order of the structure's list, and are given only where an element's atoms differ by 0.05 e or more.", "A Bader charge is not an oxidation state: in a salt it's usually smaller, and in an alloy it also counts how the atoms share the space.", "Our own script averages the atoms' charges, and gives any maximum of the density on a bond between two like atoms of a non-metal or metalloid to those atoms.", "Electrons between the atoms, as in an electride, count as an atom's unless the density has a maximum there.", "The values leave out spin–orbit coupling."], "caution": "The crystal's structure or ground state is in some doubt; see the notes after the results.", "structure": {"cell": {"a": 8.261, "c": 14.054}, "sites": [["La", "4c", 0, 0, 0], ["La", "16l", 0.1587, 0.6587, 0.1371], ["Pt", "8h", 0.362, 0.862, 0], ["Sn", "4a", 0, 0, 0.25]], "relaxed_in": "r²SCAN", "starting_structure": "a calculated one from the Alexandria database"}, "values": {"mean_charges_e": {"La": 1.21, "Pt": -2.03, "Sn": -1.99}, "charges_of_unlike_sites_e": {"La1": 1.28, "La2": 1.19}, "mean_basin_volumes_Å3": {"La": 26.2, "Pt": 32.5, "Sn": 43.9}}, "ground_state": {"method": "r²SCAN", "program": "our DFT code", "energy_above_hull_meV_per_atom": 10, "magnetic_order": "ferromagnetic"}, "notes_on_the_results": {"notes": ["The remaining notes are on the crystal's structure and ground state.", "DFT often gives a metal weak moments that the real one lacks, so this one's may not be real."]}, "run_times": {"this_property": ["Our DFT code, r²SCAN single point with Bader charges (16 atoms, 200 k-points, spin-polarised): 69 s on 16 vCPUs (AMD EPYC)."]}}